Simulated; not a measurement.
{"formula": "RbHSO4", "space_group": "Pc", "property": "point defect", "of": {"defect": "interstitial Rb"}, "method": {"name": "DD-RSH-CAM supercell at one k-point, with the atoms held where r²SCAN left them after a search in PBEsol, and corrected for its size", "program": "VASP 6.6.1, with our DFT code for the band gap and the permittivities, and pydefect 0.10.1 for the correction"}, "notes": ["Charges from +1 to −1 were calculated, in a supercell of 112 atoms whose images lie 9.2 Å apart. There, at one mean-value k-point, away from Γ, VASP relaxed eight defect structures with PBEsol, and then, with r²SCAN, the best at each charge that the defect held. A relaxation stops, often at its first step in the second functional, once it is predicted to gain under 4 meV more in the first or 8 meV in the second, and that gain is counted. One that runs out of steps may have up to 50 meV left. The size correction (after Kumagai and Oba) uses a static permittivity of 4.5 to 5.7 by axis.", "The exact exchange is cut off at 7.4 Å, the radius of a sphere of the supercell's volume, but the nearest images lie only 9.2 Å apart. A bond's or an ion's electrons spread over an Å or two, so they partly exchange with their own copies, which lowers the valence band, and can put a level in DD-RSH-CAM too high in the gap by perhaps 0.2 eV.", "Only its likeliest places were calculated, so a lower one may have been missed.", "The remaining notes are on the crystal's structure and ground state.", "The gap in r²SCAN is typically 20 to 30% too narrow, by our tests."], "caution": "Some of these results are doubtful; see the notes after them.", "values": {"stable_charges": null, "transition_levels": null}, "structure": {"cell": {"a": 14.347, "b": 4.585, "c": 14.774, "beta": 120.9}, "sites": [["Rb", "2a", 0, 0.0139, 0], ["Rb", "2a", 0.2508, 0.4184, 0.3296], ["Rb", "2a", 0.5001, 0.1557, 0.7511], ["Rb", "2a", 0.7466, 0.4088, 0.579], ["H", "2a", 0.0035, 0.4313, 0.3046], ["H", "2a", 0.246, 0.0214, 0.0222], ["H", "2a", 0.4974, 0.4032, 0.0653], ["H", "2a", 0.7553, 0.0144, 0.2772], ["S", "2a", 0.2527, 0.4548, 0.0855], ["S", "2a", 0.4991, 0.0201, 0.9874], ["S", "2a", 0.7475, 0.4455, 0.3338], ["S", "2a", 0.997, 0.0084, 0.743], ["O", "2a", 0.0398, 0.2364, 0.3313], ["O", "2a", 0.0908, 0.0946, 0.7362], ["O", "2a", 0.1567, 0.4726, 0.5906], ["O", "2a", 0.215, 0.2211, 0.9947], ["O", "2a", 0.2911, 0.2993, 0.5492], ["O", "2a", 0.3397, 0.3263, 0.1823], ["O", "2a", 0.4004, 0.0961, 0.8892], ["O", "2a", 0.4972, 0.1922, 0.0797], ["O", "2a", 0.5011, 0.2828, 0.5177], ["O", "2a", 0.5973, 0.1054, 0.9883], ["O", "2a", 0.6596, 0.3179, 0.3426], ["O", "2a", 0.7105, 0.3031, 0.7617], ["O", "2a", 0.7831, 0.2167, 0.2775], ["O", "2a", 0.8438, 0.4912, 0.9354], ["O", "2a", 0.9096, 0.1176, 0.146], ["O", "2a", 0.9586, 0.2433, 0.7838]], "relaxed_in": "r²SCAN", "starting_structure": "a calculated one from the Materials Project"}, "ground_state": {"method": "r²SCAN", "program": "our DFT code", "energy_above_hull_meV_per_atom": 0, "magnetic_order": "none"}, "notes_on_the_results": {"notes": ["VASP then ran DD-RSH-CAM on three of the defect's structures and on the perfect cell, with the atoms held. Those are the states that were stable in r²SCAN or might become so, and the hybrid hasn't tested any other charge. The valence-band top is the perfect cell's highest level, moved by r²SCAN's step from its k-point to the true top, and the gap of 10.8 eV is DD-RSH-CAM's by our DFT code. DD-RSH-CAM's share of exact exchange falls from 100% at short range to 46% at long range, which is the inverse of the crystal's electronic permittivity, and is half way between at 0.3 Å.", "Its levels in DD-RSH-CAM aren't settled, since the exact exchange reaches too far for a supercell of this shape.", "Counting from the valence-band top, the study from r²SCAN's energies, in HSE06's gap of 7.4 eV, has (+1/0) at 4.38 eV. That puts (+1/0) 2.99 eV below HSE06's conduction-band bottom. That study's energy at a charge of 0 isn't plain r²SCAN's, whose self-interaction tends to spread a carrier. The trapped electron's energy is taken from its orbital, as calculated in the same structure without that carrier.", "These further numbers aren't settled. By DD-RSH-CAM's own states, at +1 and 0, (+1/0) lies 1.65 eV below the conduction-band bottom."], "on_the_method": {"known_error": "This sort of defect wasn't checked systematically, but donors' levels deeper than 0.1 eV were 0.4 eV from measured ones on average, and anion vacancies' 0.2 eV."}}, "run_times": {"this_property": ["Our DFT code, r²SCAN DFPT permittivity and Born charges with their ground state (56 atoms, 15 k-points, further k-points of its own for the field's response): 1.7 min on 16 vCPUs (Intel Xeon).", "Our DFT code, RPA@r²SCAN dielectric matrix at one q-point with its ground state (56 atoms, 2 k-points, 3,479 empty bands, 100 eV screening cutoff): 12 min on 16 vCPUs (Intel Xeon).", "Our DFT code, DD-RSH-CAM single point (56 atoms, 12 k-points): 7.4 min on 32 vCPUs (Intel Xeon).", "Our DFT code, r²SCAN single point (56 atoms, 15 k-points): 24 s on 16 vCPUs (Intel Xeon).", "Our DFT code, HSE06 single point (56 atoms, 12 k-points): 4.9 min on 32 vCPUs (Intel Xeon).", "Our DFT code, r²SCAN single point with band energies (56 atoms, 36 k-points, bands at 4 k-points): 26 s on 16 vCPUs (AMD EPYC).", "Our DFT code, r²SCAN DFPT Γ-point phonons, permittivity and Born charges with their ground state (56 atoms, 15 k-points, further k-points of its own for the field's response): 13 min on 16 vCPUs (Intel Xeon).", "pydefect, finite-size charge corrections, 15 runs: 2 to 4 s each on 4 vCPUs, summing to 38 s.", "Its runs, timed or not, include those on the perfect crystal, and the semilocal search for the defect's structures."]}}